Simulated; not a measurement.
{"formula": "PbTiTaO6", "space_group": "P-31c", "property": "band gap", "method": {"name": "HSE06, without phonons or spin–orbit coupling, but for the values that name the coupling", "program": "dft", "known_error": "In our tests HSE06 closed several narrow gaps, of up to 0.3 eV, and an optical one of 0.75 eV. A zero can also be false where the real crystal has a lower symmetry."}, "notes": ["The calculation keeps the crystal's symmetry, so it could miss a gap that needs orbitals or charges to order, or atoms to pair."], "structure": {"cell": {"a": 5.227, "c": 9.759}, "sites": [["Pb", "2b", 0, 0, 0], ["Ti", "2c", "1/3", "2/3", 0.25], ["Ta", "2d", "2/3", "1/3", 0.25], ["O", "12i", 0.0033, 0.3717, 0.1404]], "relaxed_in": "r²SCAN", "starting_structure": "a calculated one from the Alexandria database"}, "values": {"band_gap_eV": 0.0, "band_gap_with_spin_orbit_eV": 0.0}, "ground_state": {"method": "r²SCAN", "program": "dft", "energy_above_hull_meV_per_atom": 78, "band_gap_eV": 0.0, "band_gap_with_spin_orbit_eV": 0.0, "magnetic_order": "none"}, "notes_on_the_results": {"notes": ["When HSE06 is made self-consistent with spin–orbit coupling, there is still no gap."]}, "run_times": {"this_property": ["HSE06 single point with band energies (18 atoms, 75 k-points, bands at 6 k-points): 98 s on 16 vCPUs (Intel Xeon).", "HSE06 single point (18 atoms, 75 k-points): 24 s on 16 vCPUs (Intel Xeon).", "r²SCAN+SOC single point with band energies (18 atoms, 150 k-points, with a search for the band edges over many further k-points): 12 s on 16 vCPUs (AMD EPYC).", "HSE06+SOC single point with band energies (18 atoms, 75 k-points, bands at 3 k-points): 4.8 min on 32 vCPUs (Intel Xeon).", "Together these used 3.2 vCPU-hours."]}}